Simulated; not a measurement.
{"formula": "MnTiTe4", "space_group": "P2/m", "property": "orbital make-up of the electronic states", "method": {"name": "r²SCAN+rVV10, with Löwdin's projections of the states", "program": "our DFT code", "known_error": "In our tests on 61 crystals, our DFT code and VASP agreed within 0.05 eV on a centre and 1 point on a share nine times in ten, but another choice of orbitals often changes a share by 10 to 60% of itself, and typically moves a centre by 0.1 eV, or by 0.3 for an early metal's d and 0.7 for a metal's p."}, "notes": ["Our DFT code projects the states on free atoms' orbitals, made orthogonal by Löwdin's method, and our own script averages over energy, so counts and shares are approximate.", "A shell's centre is the mean energy of the middle 80% of its filled states, over all its element's atoms, and its marks are the means around their 10% and 90% points. Its count includes its share of the bonds, so a formally empty shell has one too.", "Energies are from the Fermi level, and states are counted down to −12 eV, or −17 for Ti 3d, Te 5s and Te 5p. A shell may have gaps between its marks, so its centre is a mean and needn't be a level. Weight in a distant band can pull a mark far out, and the centre too.", "Densities of states are of both spins, and are converged to about 5%, except beside narrow peaks and in dips. Those at the Fermi level are averaged over about 0.1 eV, so beside a steep edge they take in its tail.", "The rest of the states lies in shells that aren't named, such as most elements' outer s, or in no orbital, as between the atoms. Most metals' empty p shells aren't projected on, so their neighbours' counts and shares take in part of that weight.", "These states are calculated without spin–orbit coupling, which would split Te 5p.", "The remaining notes are on the crystal's structure and ground state.", "r²SCAN+rVV10 can give a metal moments that are too large, or that the real one lacks, and can choose the wrong order."], "caution": "The crystal's structure or ground state is in some doubt; see the notes after the results.", "values": {"filled_shells": {"Mn 3d": {"electrons_per_atom": 5.5, "centre_eV": -3.36, "lower_mark_eV": -4.5, "upper_mark_eV": -1.7}, "Ti 3d": {"electrons_per_atom": 2.8, "centre_eV": -2.25, "lower_mark_eV": -5.8, "upper_mark_eV": -0.6}, "Te 5s": {"electrons_per_atom": 1.9, "centre_eV": -11.16, "lower_mark_eV": -12.0, "upper_mark_eV": -8.3}, "Te 5p": {"electrons_per_atom": 4.4, "centre_eV": -2.75, "lower_mark_eV": -4.7, "upper_mark_eV": -0.9}}, "states_at_the_fermi_level_per_eV_per_atom": 0.41, "mean_states_per_eV_per_atom_in_ranges_from_the_fermi_level": {"−1.5 to 0 eV": 0.55, "−0.3 to 0 eV": 0.44, "0 to 0.3 eV": 0.38, "0 to 1.5 eV": 0.82}, "shares_at_the_fermi_level_percent": {"Te 5p": 56, "Ti 3d": 28, "Mn 3d": 11, "Te 5s": 1, "the rest": 3}, "states_at_the_fermi_level_per_eV_per_atom_of_its_element": {"Mn 3d": 0.27, "Ti 3d": 0.7, "Te 5s": 0.007, "Te 5p": 0.35}}, "structure": {"cell": {"a": 6.62, "b": 3.855, "c": 6.389, "beta": 90.58}, "sites": [["Mn", "1a", 0, 0, 0], ["Ti", "1e", 0.5, 0.5, 0], ["Te", "2m", 0.3295, 0, 0.7421], ["Te", "2n", 0.1661, 0.5, 0.2483]], "relaxed_in": "r²SCAN+rVV10", "starting_structure": "a calculated one from the Alexandria database"}, "ground_state": {"method": "r²SCAN+rVV10", "program": "our DFT code", "energy_above_hull_meV_per_atom": 27, "magnetic_order": "ferromagnetic"}, "notes_on_the_results": {"notes": ["Within 1.5 eV of the Fermi level the density of states, per eV and atom and averaged over about 0.1 eV, is highest (1.32) at +1.40 eV. Within 1.5 eV of the Fermi level it is lowest (0.33) at −0.40 eV.", "The remaining notes are on the crystal's structure and ground state.", "Another structure of this formula, one built by analogy with a form of TiTaTe₄, in space group P-3m1, lies 14 meV per atom below the crystal."]}, "run_times": {"this_property": ["Our DFT code, r²SCAN+rVV10 single point with density of states (6 atoms, 324 k-points, 1,870-point k-mesh for the density of states, spin-polarised): 75 s on 16 vCPUs (Intel Xeon)."]}}